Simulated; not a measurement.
{"formula": "Mg6MnRh5", "space_group": "Cmmm", "property": "magnetic ground state among collinear orders", "method": {"name": "r²SCAN", "program": "dft", "known_error": "On metals of V to Ni other than oxides and halides in our tests, it told rightly whether a magnet has a net moment or is an antiferromagnet in 82 of 96, made strong magnets' net moments 14% too large on average, and gave moments to 13 of 22 that have no magnetic order. Its competing phases and elements may have used any of our builds. Put on one zero, their energies agreed within 0.13 meV per atom in nine of ten, but about one magnetic run in fifty ended in another state."}, "notes": ["The moments are spins alone, and a site's is that within a sphere whose radius is about 0.4 of its atom's shortest bond.", "A label such as Rh2 counts that element's sites, in the structure's order.", "Plain r²SCAN's moments in the antiferromagnetic metals that we tested were about right where the measured ones are large, but 1 to 2 μB too high where those are about 2 μB or less. Plain r²SCAN also gives moments, small or large, to many metals that have no magnetic order."], "caution": "Some of these results are doubtful; see the notes after them.", "structure": {"cell": {"a": 4.385, "b": 13.251, "c": 6.259}, "sites": [["Mg", "4k", 0, 0, 0.2676], ["Mg", "8n", 0, 0.3262, 0.2556], ["Mn", "2b", 0.5, 0, 0], ["Rh", "2c", 0.5, 0, 0.5], ["Rh", "4i", 0, 0.1551, 0], ["Rh", "4j", 0, 0.1642, 0.5]], "relaxed_in": "r²SCAN", "starting_structure": "a calculated one from the Alexandria database"}, "values": {"magnetic_order": "antiferromagnetic", "kind_of_order_is_decided_in_this_method": true, "net_moment_μB_per_formula_unit": 0.0, "site_moments_μB": {"Mn": [4.09, -4.09], "Rh2": [0.12, -0.12]}, "list_of_orders": [{"order": "the ground state's order (spins opposed in none of the Mn–Mn pairs at 4.38 Å, all at 6.30 Å and all at 6.97 Å)", "energy_meV_per_magnetic_atom": -69}, {"order": "spins opposed in none of the Mn–Mn pairs at 4.38 Å, all at 6.30 Å and none at 6.97 Å", "energy_meV_per_magnetic_atom": -64}, {"order": "spins opposed in all of the Mn–Mn pairs at 4.38 Å, all at 6.30 Å and half at 6.97 Å", "energy_meV_per_magnetic_atom": -60}, {"order": "spins opposed in none of the Mn–Mn pairs at 4.38 Å, none at 6.30 Å and all at 6.97 Å", "energy_meV_per_magnetic_atom": -14.1}, {"order": "parallel spins", "energy_meV_per_magnetic_atom": 0}]}, "ground_state": {"method": "r²SCAN", "program": "dft", "energy_above_hull_meV_per_atom": 13}, "notes_on_the_results": {"notes": ["By their coarse meshes of k-points, the list's energies can be several meV off.", "Spins are parallel out to 4.39 Å, and opposed in all of the Mn–Mn pairs at 6.26 Å and in all at 6.98 Å.", "This is the lowest state found from six collinear starts. The list's distances and energies, per Mn, are from rougher runs with fewer k-points, on the structure relaxed from parallel spins. With the two compared states relaxed and with the full k-points, this state lies 73 meV per Mn below parallel spins. The list leaves out further states, from +6.8 up."]}}